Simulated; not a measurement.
{"formula": "Dy3CuGeS7", "space_group": "P6_3", "property": "surface energy and band edges", "of": {"face": "(0 0 0 1)", "terminations": ["half a plane of S, with S at 0.20 Å beneath it as cut", "half a plane of S, with Cu at 1.12 Å beneath it as cut"]}, "method": {"name": "r²SCAN on a slab, with HSE06 for the band edges that are marked so", "program": "our DFT code", "known_error": "We haven't tested such a face's values against measurement."}, "notes": ["The cut leaves half of one plane on each side, and a face that ends in a whole plane can have very different values.", "The slab's two sides differ, so its energy and stress are their means, and any pair of numbers is in the order of the terminations.", "The slab is bare and stoichiometric. A learned potential (PET-OMat) chose its cut and starting positions, from which r²SCAN relaxed it, with its middle held. A reconstruction may have been missed.", "The remaining notes are on the crystal's structure and ground state.", "Dy is calculated as trivalent, with its 4f electrons held in the core, so their moment and levels are left out. Its PAW file is pslibrary's, regenerated with an added f projector that was set by agreement with VASP.", "r²SCAN puts Cu's and Ag's filled d levels too high, so such a compound's gap is typically 0.6 to 1.1 eV too narrow, and can close."], "caution": "Some of these results are doubtful; see the notes after them.", "values": {"mean_surface_energy_J_per_m2": 0.83, "ionisation_energy_eV": null, "electron_affinity_eV": null, "mean_tensile_surface_stress_averaged_over_directions_N_per_m": 0.4, "outer_atoms_move_out_from_slab_middle_A": [{"S": {"least": 0.06, "greatest": 0.32}}, {"S": {"least": -0.95, "greatest": 0.09}}]}, "structure": {"cell": {"a": 9.822, "c": 5.837}, "sites": [["Dy", "6c", 0.1357, 0.3582, 0], ["Cu", "2a", 0, 0, 0.0665], ["Ge", "2b", "1/3", "2/3", 0.4181], ["S", "2b", "1/3", "2/3", 0.7933], ["S", "6c", 0.1013, 0.2586, 0.5451], ["S", "6c", 0.0982, 0.577, 0.2587]], "relaxed_in": "r²SCAN", "starting_structure": "a calculated one from the Materials Project", "slab": {"atoms": 144, "thickness_A": 17.5, "surface_cell": {"a": 9.82, "b": 17.01, "gamma": 90.0}}}, "ground_state": {"method": "r²SCAN", "program": "our DFT code", "energy_above_hull_meV_per_atom": 0, "magnetic_order_without_4f_moments": "none"}, "notes_on_the_results": {"notes": ["Once relaxed, the slab seems to have an electric field inside, which tilts its levels from one face to the other. So its levels are unreliable, and aren't given as values.", "Relaxing forms new S–S bonds of 2.08 Å.", "It moves Ge atoms by up to 1.9 Å, so the values are of a face that has rearranged, and may no longer end as it was cut.", "The slab has a gap of at most 0.6 eV, because its faces have states of their own or charge passes between them. Moments or a larger reconstruction could widen the gap and lower the energy.", "The surface stress isn't converged with thickness: a thinner slab gives 0.9 N/m.", "The cut breaks 12.6 Dy–S (2.79 to 3.30 Å) and 3.0 Ge–S (2.19 to 2.22 Å) bonds per nm², besides 1.2 Cu–Cu (2.92 Å) contacts, for the two new faces together.", "Another cut of this face gives 0.79 J/m², as the mean of its two sides."]}, "run_times": {"this_property": ["The learned potential PET-OMat, first guess at the structure, which DFT may not use (24 atoms): 9 s on 4 vCPUs (AMD EPYC).", "The learned potential PET-OMat, screening and relaxations of candidate slabs, 4 runs (at most 128 atoms): from 56 s (1 face) to 7.3 min (14 faces) on 16 vCPUs, summing to 12 min.", "Our DFT code, r²SCAN relaxation in a fixed cell, 9 runs (cell with vacuum): from 27 s (48 atoms, 6 k-points, 5 steps) to 10 min (144 atoms, 6 k-points, 8 steps) on 16 vCPUs (AMD EPYC), summing to 19 min.", "Our DFT code, r²SCAN single point, 29 runs: from 15 s (48 atoms, 6 k-points, cell with vacuum) to 19 min (120 atoms, 30 k-points, cell with vacuum) on 16 vCPUs (AMD EPYC), summing to 97 min.", "Our DFT code, r²SCAN single point, 5 runs (24 atoms): from 23 s (36 k-points) to 41 s (28 k-points) on 4 vCPUs (AMD EPYC), summing to 2.6 min.", "Our DFT code, r²SCAN single point with band energies, 3 runs (cell with vacuum): from 99 s (72 atoms, 12 k-points, bands at 18 k-points) to 7.8 min (144 atoms, 6 k-points, bands at 14 k-points) on 16 vCPUs (AMD EPYC), summing to 11 min.", "Our DFT code, r²SCAN single point with band energies (24 atoms, 36 k-points, bands at 1 k-point): 24 s on 4 vCPUs (AMD EPYC).", "Our DFT code, HSE06 single point with band energies (24 atoms, 36 k-points, bands at 3 k-points): 6.3 min on 16 vCPUs (AMD EPYC).", "Our DFT code, HSE06 single point, 3 runs (48 atoms, cell with vacuum): from 18 min (6 k-points) to 36 min (9 k-points) on 16 vCPUs (AMD EPYC), summing to 76 min.", "Our DFT code, HSE06 single point (96 atoms, 2 k-points, cell with vacuum): 63 min on 32 vCPUs (Intel Xeon).", "Together these used 92 vCPU-hours.", "These runs were for 8 cuts of its faces together."]}}